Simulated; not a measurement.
{"formula": "Pb4SeCl6", "space_group": "Cm", "property": "band gap", "method": {"name": "HSE06, without phonons or spin–orbit coupling, but for the values that name the coupling", "program": "dft", "known_error": "In our tests on ten halides of Tl or Pb, HSE06 without spin–orbit coupling missed the measured gap by 0.3 eV on average, either way."}, "notes": ["HSE06's band edges were sought on its k-mesh, at points where the ground state's bands lie at or near their edges, and where its own levels pointed to a narrower gap. So a place that symmetry doesn't fix is usually taken from those bands, and is only rough.", "The change that spin–orbit coupling makes to the gap is from HSE06 made self-consistent with it.", "In our tests on five halides of Tl or Pb, HSE06's gap with the coupling was 0.4 to 1.0 eV narrower than the measured one.", "Coordinates of k are in the reciprocal axes of the conventional cell."], "caution": "The crystal's structure or ground state is in some doubt; see the notes after the results.", "structure": {"cell": {"a": 17.168, "b": 4.293, "c": 9.289, "beta": 120.96}, "sites": [["Pb", "2a", 0, 0, 0], ["Pb", "2a", 0.2553, 0, 0.5071], ["Pb", "2a", 0.4927, 0, 0.4761], ["Pb", "2a", 0.724, 0, -0.0348], ["Se", "2a", 0.5148, 0, 0.8107], ["Cl", "2a", 0.1367, 0, 0.6611], ["Cl", "2a", 0.1964, 0, 0.1392], ["Cl", "2a", 0.378, 0, 0.0889], ["Cl", "2a", 0.6219, 0, 0.3352], ["Cl", "2a", 0.8123, 0, 0.7466], ["Cl", "2a", 0.866, 0, 0.4105]], "relaxed_in": "r²SCAN+rVV10", "starting_structure": "a calculated one from the Alexandria database"}, "values": {"band_gap_eV": 2.85, "gap_type": "indirect", "valence_top_at": "near k = (0.45, 0.1, −0.6)", "conduction_bottom_at": "zone-boundary point k = (0, 0, 0.5)", "least_direct_gap_eV": 2.88, "least_direct_gap_at": "zone-boundary point k = (0, 0, 0.5)", "band_gap_with_spin_orbit_eV": 2.33, "least_direct_gap_with_spin_orbit_eV": 2.47}, "ground_state": {"method": "r²SCAN+rVV10", "program": "dft", "energy_above_hull_meV_per_atom": 28, "band_gap_eV": 2.45, "band_gap_with_spin_orbit_eV": 1.94, "magnetic_order": "none"}, "notes_on_the_results": {"notes": ["At their nearest, the two edges' k-points lie 0.22 Å⁻¹ apart.", "The remaining notes are on the crystal's structure and ground state.", "The crystal's relaxation moved far from the starting structure."]}, "run_times": {"this_property": ["HSE06 single point with band energies, 2 runs (11 atoms): 14 s (16 k-points, bands at 3 k-points) and 80 s (54 k-points, bands at 6 k-points) on 16 vCPUs (Intel Xeon).", "HSE06+SOC single point with band energies (11 atoms, 16 k-points, bands at 3 k-points): 4.9 min on 16 vCPUs (Intel Xeon).", "Together these used 1.7 vCPU-hours."]}}